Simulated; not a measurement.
{"formula": "Ni7Ge4", "space_group": "Imm2", "property": "Bader charges", "method": {"name": "r²SCAN, with Bader's analysis of the density", "program": "our DFT code", "known_error": "In our tests on over 100 crystals, our DFT code's and VASP's mean charges of an element differed by 0.01 e in the median, and by about 0.3 e at most, in perchlorates, where our DFT code's match a calculation with all the electrons."}, "notes": ["Sites are numbered by element in the order of the structure's list, and are given only where an element's atoms differ by 0.05 e or more.", "A Bader charge is not an oxidation state: in a salt it's usually smaller, and in an alloy it also counts how the atoms share the space.", "Our own script averages the atoms' charges, and gives any maximum of the density on a bond between two like atoms of a non-metal or metalloid to those atoms.", "Electrons between the atoms, as in an electride, count as an atom's unless the density has a maximum there."], "caution": "The crystal's structure or ground state is in some doubt; see the notes after the results.", "values": {"mean_charges_e": {"Ni": -0.1, "Ge": 0.17}, "charges_of_unlike_sites_e": {"Ni1": -0.16, "Ni2": -0.03, "Ni3": -0.22, "Ni4": -0.01}, "mean_basin_volumes_Å3": {"Ni": 11.0, "Ge": 13.8}}, "structure": {"cell": {"a": 3.91, "b": 9.964, "c": 6.798}, "sites": [["Ni", "2a", 0, 0, 0], ["Ni", "4d", 0, 0.1245, 0.3368], ["Ni", "4d", 0, 0.2433, 0.6673], ["Ni", "4d", 0, 0.3778, 0.3288], ["Ge", "2a", 0, 0, 0.6512], ["Ge", "2b", 0, 0.5, 0.6939], ["Ge", "4d", 0, 0.2484, 0.0005]], "relaxed_in": "r²SCAN", "starting_structure": "a calculated one from the Materials Project"}, "ground_state": {"method": "r²SCAN", "program": "our DFT code", "energy_above_hull_meV_per_atom": 26, "magnetic_order": "none"}, "notes_on_the_results": {"notes": ["The remaining notes are on the crystal's structure and ground state.", "Learned potentials relaxed some other structures of this formula and put them higher, and DFT didn't calculate them, so one may still be lower."]}, "run_times": {"this_property": ["Our DFT code, r²SCAN single point with Bader charges (11 atoms, 675 k-points): 1.7 min on 4 vCPUs (AMD EPYC)."]}}